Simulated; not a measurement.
{"title": "The binding of Ta–N pairs in Ru", "host": {"structure": "hexagonal close-packed", "space_group": "P6_3/mmc (194)", "sites_in_the_supercell": 96, "its_shortest_side_Å": 10.8}, "method": "Plane-wave PAW DFT in VASP 6.6.1, at 0 K and with no zero-point energy, in one periodic supercell of the ideal crystal. The learned potential PET-MAD proposed starts, and r²SCAN relaxed them. PBEsol and RPBE are single points on those structures, scaled to each one's own volume, and might themselves prefer others. All three share r²SCAN's corrections for a denser k-mesh and for elastic images. Relaxations were at a fixed lattice, at 420 eV on a 3×3×2 shifted mesh. The pairs' began shaken, and any symmetry that they nearly ended with was then made exact. The guests' values are from final single points at 500 eV, on a 4×4×4 shifted mesh, with Gaussian smearing of 0.2 eV extrapolated to none. The denser mesh is 6×6×6 shifted, with r²SCAN's density held, so VASP warns of its stress and forces, which aren't used. The ratios of the host's axes are r²SCAN's in our DFT code, another code. The potential relaxed 35 placings of the pair, and r²SCAN 3 of those: the nearest few, and the potential's lowest. So a lower form, or a bound one further apart, can have been missed. Sites are compared without the correction for images, with a replaced atom going to the bulk. Alone, Ta was first relaxed without spin, and then given a starting moment in the final point. No lone moment over 0.15 μB lasted, and the pairs ran without spin. A run with spin began with a few cycles of PBEsol+U, which aren't meant to converge, so that its moments started full. No value has a U.", "definitions": "A binding energy is the total energy of the two lone guests' cells, less that of the pair's cell and the perfect one, so it's positive where they attract. It's corrected for each cell's elastic energy with its periodic images, by point dipoles in an anisotropic continuum, from r²SCAN's stresses and stiffness in all three methods. Each guest is on the site that r²SCAN found lowest for it alone, of those listed as tried, and may shift in a pair. Only the lowest place of each sort is given, and another, such as a second kind of void, can lie within 0.03 eV. The host lacks only the atoms that the guests replace. No further vacancy, antisite or third guest takes part, and nothing precipitates, though any of those may lie far lower. Spins are collinear, with no spin–orbit coupling. A relaxation volume is that by which the free crystal would swell, and a moment is that in the atom's own sphere. A guest's neighbours are the host's atoms up to 0.35 Å beyond its nearest. A lone guest's offset of under 0.1 Å from its site may only be left from a shaken start.", "lab_check": "Pairs of a substitutional and an interstitial guest missed our mark against measurements. For O with Ti, V and Ta in Nb, r²SCAN binds too weakly by 0.19, 0.14 and 0.24 eV (27, 25 and 80%), so its mean error is 37% of their mean binding, where the mark was 30%. The signs and the order are right. Those measurements (Lauf and Altstetter, Acta Metall. 27, 1979) rest on a model of trapping in alloys of a few per cent. No other host, and no interstitial but O, was checked.", "known_errors": "The cell's size is probably the largest error. Going from 108 to 256 atoms moved r²SCAN's binding energy of the closest pair by 0.004 eV (2%) for Al–Al in Cu and 0.005 (10%) for Cu–Cu in Al, but by 0.08 (48%) for Ti–O in Al, whose greatest fell by 0.06 (60%). So one of under about 0.1 eV may be the cell's, even where the methods agree. Relaxing at the coarser settings can leave 0.02 eV, which is 20% of a weak binding of 0.1 eV. In five cases, denser meshes moved r²SCAN's by up to 0.024 eV (at most 14% of a case's largest), and the other two methods', with the shared correction, by up to 0.04 (at most 42%). In two, a higher cutoff with harder datasets moved them by up to 0.008 eV (5%). Those tests moved a lone guest's relaxation volume by up to 1.3 Å³ (20%). A harder search with the same potential, from another seed, found no lower pair in 6 of 6 cases. All these tests were in Al or Cu, but for one of the self-consistent mesh in Mo. Halving the smearing moves a binding energy by 0.005 eV on average (5% of a weak one), and by up to 0.025. No second code has repeated these values.", "host's_volume_per_atom_Å³": {"r²SCAN": 13.56, "PBEsol": 13.33, "RPBE": 13.97}, "lone_guests_in_r²SCAN": {"Ta": {"site": "in place of Ru", "neighbours_Å": "6 Ru at 2.68, 6 Ru at 2.74", "off_its_site_Å": 0.0, "Bader_charge": 1.36, "moment_μB": 0.0, "relaxation_volume_Å³": 4.1, "principal_elastic_dipoles_eV": [8.0, 8.0, 10.4]}, "N": {"site": "between the sites", "other_sites_tried_eV_above_it": {"off-centre in a vacancy of Ru": 1.57}, "neighbours_Å": "6 Ru at 2.01", "Bader_charge": -1.09, "relaxation_volume_Å³": 8.1, "principal_elastic_dipoles_eV": [17.0, 17.0, 17.0]}}, "pairs": [{"distance_Å": 2.05, "binding_energy_eV": {"r²SCAN": 0.586, "PBEsol": 0.565, "RPBE": 0.535}, "of_which_the_corrections_eV": {"for_images": 0.027, "to_the_densest_mesh": -0.051}, "r²SCAN": {"shared_neighbours": 4, "change_in_relaxation_volume_Å³": -0.3, "host's_largest_move_Å": 0.15, "Ta": {"neighbours_Å": "1 Ru at 2.61, 2 Ru at 2.66, 3 Ru at 2.68, 2 Ru at 2.76, 2 Ru at 2.82, 2 Ru at 2.90", "off_its_site_Å": 0.12, "Bader_charge": 1.48}, "N": {"neighbours_Å": "1 Ru at 1.97, 2 Ru at 2.02, 2 Ru at 2.04", "Bader_charge": -1.2}}}, {"distance_Å": 3.63, "binding_energy_eV": {"r²SCAN": 0.083, "PBEsol": 0.084, "RPBE": 0.075}, "of_which_the_corrections_eV": {"for_images": 0.03, "to_the_densest_mesh": -0.031}, "r²SCAN": {"shared_neighbours": 2, "change_in_relaxation_volume_Å³": 0.0, "host's_largest_move_Å": 0.14, "Ta": {"neighbours_Å": "1 Ru at 2.66, 2 Ru at 2.68, 3 Ru at 2.69, 2 Ru at 2.73, 2 Ru at 2.75, 2 Ru at 2.76", "off_its_site_Å": 0.02, "Bader_charge": 1.36}, "N": {"neighbours_Å": "2 Ru at 1.99, 1 Ru at 2.00, 2 Ru at 2.02, 1 Ru at 2.03", "Bader_charge": -1.09}}}, {"distance_Å": 4.29, "binding_energy_eV": {"r²SCAN": -0.017, "PBEsol": -0.017, "RPBE": -0.019}, "of_which_the_corrections_eV": {"for_images": 0.03, "to_the_densest_mesh": -0.037}, "r²SCAN": {"shared_neighbours": 1, "change_in_relaxation_volume_Å³": 0.0, "host's_largest_move_Å": 0.14, "Ta": {"neighbours_Å": "1 Ru at 2.65, 5 Ru at 2.68, 1 Ru at 2.69, 1 Ru at 2.73, 3 Ru at 2.74, 1 Ru at 2.75", "off_its_site_Å": 0.01, "Bader_charge": 1.36}, "N": {"neighbours_Å": "2 Ru at 1.98, 1 Ru at 1.99, 1 Ru at 2.03, 2 Ru at 2.04", "Bader_charge": -1.09}}}], "greatest_binding_energy_of_these_eV": {"r²SCAN": 0.586, "PBEsol": 0.565, "RPBE": 0.535}, "the_methods'_agreement": {"the_closest_form": "attracts in r²SCAN, PBEsol and RPBE", "each_method's_lowest_form": "attracts in r²SCAN, PBEsol and RPBE", "methods_that_prefer_another_form_than_r²SCAN's_by_over_0.02_eV": "none"}, "pairing_constant": {"about": "The number of pairs over the product of the lone guests' numbers, all three counted per host atom, in a dilute solution at equilibrium. It's summed over the listed forms that bind, each by its number of orientations, and has no vibrational or magnetic entropy, so it's good only to an order of magnitude at best. It's less sure where a lone guest rattles on its site, as F does in Cu, whose 24 orientations could as well count as one. The guests may not move fast enough to reach it.", "log10_at_100_°C": {"r²SCAN": 8.7, "PBEsol": 8.4, "RPBE": 8.0}, "log10_at_400_°C": {"r²SCAN": 5.2, "PBEsol": 5.0, "RPBE": 4.8}}, "atoms_near_r²SCAN's_lowest_pair_Å": "Ta 0.00 0.00 0.00; N 0.00 -1.68 -1.17; Ru 0.00 -3.35 -2.22; Ru 1.48 -0.84 -2.24; Ru -1.48 -0.84 -2.24; Ru 1.46 -2.51 -0.02; Ru -1.46 -2.51 -0.02; Ru 0.00 1.50 2.13; Ru -1.38 2.27 -0.05; Ru 1.38 2.27 -0.05; Ru 1.38 -0.89 2.11; Ru -1.38 -0.89 2.11; Ru 0.00 1.50 -2.22; Ru 2.76 -0.08 -0.03; Ru -2.76 -0.08 -0.03; Ru 2.75 -3.25 -2.22; Ru -2.75 -3.25 -2.22; Ru 0.00 -4.83 -0.02", "doubts": ["Some of these results are doubtful; see the notes after them."], "notes_on_the_results": {"doubts": ["At 4.29 Å, the correction to the densest mesh is over half the size of r²SCAN's binding energy, and a denser one could change it again. The methods share that correction, so their agreement doesn't test it."]}, "run_times": ["a reference's energy against its size, by r²SCAN in VASP (2 atoms): 155 s on 32 vCPUs (AMD EPYC).", "a reference's energy against its size, by PBEsol in VASP (2 atoms): 89 s on 32 vCPUs (AMD EPYC).", "a reference's energy against its size, by RPBE in VASP (2 atoms): 108 s on 32 vCPUs (AMD EPYC).", "a relaxation by r²SCAN at the quick settings, in VASP, 10 runs (96 to 97 atoms): 1,445 to 8,422 s each on 32 vCPUs (AMD EPYC, Intel Xeon).", "the strained host, for its stiffness, by r²SCAN in VASP, 6 runs (2 atoms): 556 to 1,048 s each on 32 vCPUs (AMD EPYC).", "tests of the perfect cell for a distortion and a moment, by r²SCAN in VASP (96 atoms): 9,716 s on 32 vCPUs (AMD EPYC).", "a single point by r²SCAN at the final settings, and on a denser mesh with its density held, in VASP, 8 runs (96 to 97 atoms): 3,997 to 48,932 s each on 32 vCPUs (AMD EPYC, Intel Xeon).", "a search with the learned potential PET-MAD, 6 runs: 22 to 176 s each on 8 vCPUs (AMD EPYC, Intel Xeon).", "a single point by PBEsol at the final settings, in VASP, 6 runs (96 to 97 atoms): 826 to 4,442 s each on 32 vCPUs (AMD EPYC, Intel Xeon).", "a single point by RPBE at the final settings, in VASP, 6 runs (96 to 97 atoms): 623 to 7,173 s each on 32 vCPUs (AMD EPYC, Intel Xeon)."]}